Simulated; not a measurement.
{"formula": "CaSn4Te5", "space_group": "I4/mmm", "property": "surface energy and band edges", "of": {"face": "(0 0 1)", "termination": "SnTe, with SnTe at 3.18 Å and CaTe at 6.37 Å beneath it as cut"}, "method": {"name": "r²SCAN+rVV10 on a slab, with HSE06 for the band edges that are marked so", "program": "dft", "known_error": "In our tests on ten faces, ionisation energies were on average 0.4 eV off in HSE06 and 0.8 in r²SCAN, and up to 1.1 and 1.7 too low (MgO), and seven faces' affinities 0.3 and 0.4 eV off on average, and up to 0.9 and 1.2; the surface energy is untested."}, "notes": ["The cut breaks 10.0 Sn–Te (3.16 Å) bonds per nm², for the two new faces together.", "The slab is bare and stoichiometric. A learned potential (PET-OMat) chose its cut and starting positions, from which r²SCAN+rVV10 relaxed it, with its middle held. A reconstruction may have been missed.", "The remaining notes are on the crystal's structure and ground state.", "The ground state's two gaps alone don't show whether spin–orbit coupling has inverted the bands.", "With spin–orbit coupling a gap in r²SCAN+rVV10 is usually too narrow, unless the bands are inverted, so it needn't be nearer the real one than the gap without."], "caution": "Some of these results are doubtful; see the notes after them.", "structure": {"cell": {"a": 4.479, "c": 31.822}, "sites": [["Ca", "2a", 0, 0, 0], ["Sn", "4e", 0, 0, 0.2007], ["Sn", "4e", 0, 0, 0.3997], ["Te", "2b", 0, 0, 0.5], ["Te", "4e", 0, 0, 0.1003], ["Te", "4e", 0, 0, 0.3]], "relaxed_in": "r²SCAN+rVV10", "starting_structure": "a calculated one, made by putting other elements into a structure from the Materials Project or the Crystallography Open Database and relaxing it with the learned potential PET-OMat", "slab": {"atoms": 20, "thickness_A": 31.8, "surface_cell": {"a": 4.48, "b": 4.48, "gamma": 90.0}}}, "values": {"surface_energy_J_per_m2": 0.34, "ionisation_energy_eV": 3.92, "electron_affinity_eV": 3.55, "ionisation_energy_hse06_eV": 3.98, "electron_affinity_hse06_eV": 3.45, "gap_at_face_eV": 0.37, "tensile_surface_stress_averaged_over_directions_N_per_m": -0.1, "outer_atoms_move_out_from_slab_middle_A": {"Te": -0.05, "Sn": -0.18}}, "ground_state": {"method": "r²SCAN+rVV10", "program": "dft", "energy_above_hull_meV_per_atom": 10, "magnetic_order": "none"}, "notes_on_the_results": {"notes": ["The values leave out spin–orbit coupling, which takes the crystal's gap from 0.37 to 0.17 eV, and can move both band edges. If it inverts the bands, the real face may have states that cross the gap.", "The remaining notes are on the crystal's structure and ground state.", "In r²SCAN+rVV10, a gap as narrow as this crystal's is often half the real one, or less."]}, "run_times": {"this_property": ["The learned potential PET-OMat, first guess at the structure, which DFT may not use (10 atoms): 10 s on 4 vCPUs (AMD EPYC).", "The learned potential PET-OMat, screening and relaxations of candidate slabs, 3 runs (at most 128 atoms): from 44 s (1 face) to 4.9 min (14 faces) on 16 vCPUs (AMD EPYC), summing to 7.2 min.", "r²SCAN+rVV10 relaxation in a fixed cell, 2 runs (cell with vacuum, 4 steps): 32 s (10 atoms, 25 k-points) and 1.7 min (40 atoms, 8 k-points) on 4 vCPUs.", "r²SCAN+rVV10 relaxation in a fixed cell, 5 runs (cell with vacuum): from 8 s (20 atoms, 25 k-points, 3 steps) to 2.8 min (120 atoms, 4 k-points, 6 steps) on 16 vCPUs, summing to 7.6 min.", "r²SCAN+rVV10 single point, 7 runs: from 11 s (10 atoms, 49 k-points, cell with vacuum) to 80 s (40 atoms, 10 k-points, cell with vacuum) on 4 vCPUs, summing to 4.8 min.", "r²SCAN+rVV10 single point, 4 runs (cell with vacuum): from 11 s (40 atoms, 3 k-points) to 2.0 min (120 atoms, 5 k-points) on 16 vCPUs, summing to 3.2 min.", "r²SCAN+rVV10 single point, 3 runs (cell with vacuum): from 4 s (40 atoms, 10 k-points) to 5 s (80 atoms, 5 k-points) on one H100 GPU, summing to 13 s.", "r²SCAN+rVV10 single point with band energies, 3 runs (cell with vacuum): from 12 s (20 atoms, 49 k-points, bands at 23 k-points) to 3.9 min (120 atoms, 5 k-points, bands at 10 k-points) on 16 vCPUs (AMD EPYC), summing to 5.5 min.", "r²SCAN+rVV10 single point with band energies, 2 runs (10 atoms, bands at 1 k-point): 7 s (81 k-points) and 12 s (49 k-points) on 4 vCPUs.", "HSE06 single point with band energies (10 atoms, 49 k-points, bands at 5 k-points): 14 s on 16 vCPUs (AMD EPYC).", "HSE06 single point, 3 runs (cell with vacuum): from 10 s (10 atoms, 16 k-points) to 6.0 min (80 atoms, 3 k-points) on 16 vCPUs (AMD EPYC), summing to 7.5 min.", "Together these used 8.8 vCPU-hours and 13 s of an H100.", "These runs were for 4 cuts of its faces together."]}}